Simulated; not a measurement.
{"formula": "TiO2", "space_group": "P4_2/mnm", "property": "the volume at which its energy is least, and the bulk modulus", "method": {"name": "AFQMC on the volume, starting from the crystal as relaxed in r²SCAN", "program": "Our DFT code; VASP 6.6.1", "in_general": "Auxiliary-field quantum Monte Carlo (AFQMC), without a constraint, in a supercell of up to 168 electrons, carried to the infinite crystal by Hartree–Fock and the random-phase approximation (RPA). It takes three volumes, without vibrations. For twelve simple crystals its volumes lay 0.9% above the measurements in Goldzak et al. (2022) on average, and r²SCAN's 1.2%. Its bulk moduli missed by 2% (at most 8%), and r²SCAN's by 3%. Our DFT code does the random walk, with harder atomic datasets than a ground state's, at their own cutoff. VASP gives Hartree–Fock and the RPA. Our own scripts choose the supercells, extrapolate in the basis and the k-mesh, and add the parts."}, "notes": ["Our DFT code calculated the energy by auxiliary-field quantum Monte Carlo (AFQMC) at 9.41, 10.40 and 11.50 Å³ per atom, in a supercell of 12 atoms at one k-point, with a basis made from PBEsol's orbitals. VASP carried it to the infinite crystal by the random-phase approximation (RPA) on Hartree–Fock orbitals. The cell's shape changes as it does under a slight pressure in r²SCAN. At each volume, r²SCAN relaxed the atoms."], "structure": {"cell": {"a": 4.597, "c": 2.953}, "sites": [["Ti", "2a", 0, 0, 0], ["O", "4f", 0.3046, 0.3046, 0]], "relaxed_in": "r²SCAN", "starting_structure": "a measured one from the Crystallography Open Database"}, "values": {"volume_by_AFQMC_in_Å³_per_atom": null, "correction_by_AFQMC_to_the_volume_in_%": null, "bulk_modulus_by_AFQMC_in_GPa": null}, "notes_on_the_results": {"notes": ["Volume by AFQMC: no value, since the walk, which has no constraint, lost its mean phase in this supercell, so that its energy may be off by more than its error. The three energies give 10.3 ± 0.2 Å³ per atom and a bulk modulus of 229 ± 19 GPa, which are too unsure to count as values.", "From the smallest volume to the largest, AFQMC's energy changes by 7 meV per atom, and r²SCAN's by −16. Of AFQMC's, Hartree–Fock gives 20, the RPA's correlation 64 and the walk −77. The walks' noise in that change is 3 meV per atom."]}, "run_times": {"this_calculation": ["Our DFT code, PBEsol ground state (6 atoms, 45 k-points): 1 s on 4 vCPUs (Intel Xeon).", "Our DFT code, r²SCAN relaxation in a fixed cell, 5 runs (6 atoms, 576 k-points): from 7 s (2 steps) to 14 s (3 steps) on 4 vCPUs, summing to 48 s.", "Our DFT code, free-projection AFQMC energy with its PBEsol orbitals, 3 runs (12 atoms, 1 k-point, 64 correlated electrons, 208 orbitals): from 4.9 min (statistical error of 1.4 meV per atom) to 14 min (statistical error of 2.9 meV per atom) on 32 vCPUs (AMD EPYC), summing to 26 min."]}}